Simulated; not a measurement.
{"title": "In in place of Si, by its depth in Si(001)-2×1, calculated in a cell of four dimers", "sort": "surface segregation", "process": "epitaxy on Si from the vapour, or its doping, pretreatment or contamination", "equation": "In (deep) + Si (shallow) → In (shallow) + Si (deep)", "surface": "Si(001)-2×1, calculated in a cell of four dimers: rows of dimers, four to a cell. It is clean.", "series": [{"series": "surface segregation, as the face changes (dopant: In; crystal: Si; cover: none)", "what_changes": "the face", "here": "(001)-2×1 in a cell of four dimers"}, {"series": "surface segregation, as the dopant changes (crystal: Si; face: (001)-2×1 in a cell of four dimers; cover: none)", "what_changes": "the dopant", "here": "In"}], "method": {"slab": "The slab has 14 atomic layers, and was built at the bulk's r²SCAN+rVV10 lattice constants. Its lowest two layers are held, as is the underside's ending of H. The top's reconstruction and cover were chosen, and weren't tested against others. The dopant was relaxed from the lattice's sites. No other form, such as an interstitial, was searched for. For this record DFT relaxed all but the 32 held atoms of the slab's 128 (InSi₁₁₁H₁₆), in a periodic cell of 10.87 by 10.87 Å at 90° (1.18 nm²) that is 32.5 Å high.", "dft": "Plane-wave PAW DFT in our DFT code, with a cutoff of 510 eV (around which the plane waves fade out), a 2×2 mesh of k-points shifted from Γ by 0.5 and 0.5 of a step, Gaussian smearing of 0.02 eV and a dipole correction. Structures were converged on r²SCAN+rVV10's own forces, to 0.03 eV/Å unless a doubt says otherwise, by our optimiser, in which a learned potential only chooses the next point. Each energy is then a single point with a search for lower electronic states, magnetic ones included. The values in HSE06-D3(BJ), rev-vdW-DF2 and RPBE are such single points on r²SCAN+rVV10's structures, and not those methods' own minima or saddles. RPBE has no dispersion term, so can put a state that dispersion binds, as it does a large adsorbed molecule, far too high.", "search": "Each slab was relaxed by DFT from the built lattice, with no search for rebuilt forms, so a lower form may exist. DFT also began from forms that like cases had found.", "warnings": "The optimiser's points go through the program's interface for dynamics, which can warn of a trajectory's energy whenever the search jumps to an unrelated structure. A real change of electronic state at a given structure shows against its single point, and is then listed as a doubt."}, "known_errors": ["This sort of step missed our check against measurements. Against 6 measured segregation enthalpies on Si(001) and Ge(001), r²SCAN+rVV10 was off by 0.29 eV on average (53% of their mean size), and too low in 4. On the same structures the error was 0.30 eV (53%) in HSE06-D3(BJ), 0.26 eV (47%) in rev-vdW-DF2, 0.28 eV (51%) in RPBE. Of 9 differences over 0.3 eV between those cases, r²SCAN+rVV10 had the right sign in 8, and was off by 0.39 eV (72%) on average. The references are all one laboratory's, from growth that may not have reached equilibrium, and no compound was checked.", "On our structures, mostly of non-metals, VASP's single points repeated 133 of r²SCAN+rVV10's barriers to 0.008 eV on average (1% of their mean size), and 159 reaction energies to 0.012 eV (1%). A finer k-mesh moved such values by under 0.01 eV on average (under 1%), and by 0.17 eV at most.", "Segregation energies can depend more on the k-mesh than that average, where the dopant gives a carrier. A dopant can also give its carrier to the surface's own states, and its energy then needn't have levelled off by the deep reference's layer.", "Energies are electronic ones, extrapolated to no smearing, with no zero-point, thermal or entropy terms and no spin–orbit coupling. They hold for this slab and coverage, and the slab's size wasn't varied for this case."], "doubts": ["Some of these results are doubtful; see the notes after them."], "values": [{"quantity": "segregation energy to the top atomic layer", "definition": "The neutral slab's energy with the In atom there, less that with it in the ninth atomic layer, so it's negative where the shallower site is favoured. There is one In atom to 118 Å² of the face, so neither state is the dilute bulk's. A state whose carrier was spread out was also relaxed from the structure and moments of one in which it's trapped.", "eV": {"r²SCAN+rVV10": -1.58, "HSE06-D3(BJ)": -1.71, "rev-vdW-DF2": -1.43, "RPBE": -1.41}, "agreement": "The slab's 3 methods with dispersion agree on the sign, and span 0.28 eV, or 18% of r²SCAN+rVV10's value. RPBE, without dispersion, has the same sign as r²SCAN+rVV10."}, {"quantity": "segregation energy to the second atomic layer", "definition": "As for the value before, at this site.", "eV": {"r²SCAN+rVV10": -0.91, "HSE06-D3(BJ)": -1.01, "rev-vdW-DF2": -0.77, "RPBE": -0.77}, "agreement": "The slab's 3 methods with dispersion agree on the sign, and span 0.24 eV, or 26% of r²SCAN+rVV10's value. RPBE, without dispersion, has the same sign as r²SCAN+rVV10."}, {"quantity": "segregation energy to the third atomic layer (between the dimer rows)", "definition": "As for the value before, at this site.", "eV": {"r²SCAN+rVV10": -0.53, "HSE06-D3(BJ)": -0.52, "rev-vdW-DF2": -0.51, "RPBE": -0.54}, "agreement": "The slab's 3 methods with dispersion agree on the sign, and span 0.02 eV, or 4% of r²SCAN+rVV10's value. RPBE, without dispersion, has the same sign as r²SCAN+rVV10."}, {"quantity": "segregation energy to the third atomic layer (under a dimer row)", "definition": "As for the value before, at this site.", "eV": {"r²SCAN+rVV10": -0.92, "HSE06-D3(BJ)": -0.92, "rev-vdW-DF2": -0.71, "RPBE": -0.67}, "agreement": "The slab's 3 methods with dispersion agree on the sign, and span 0.21 eV, or 23% of r²SCAN+rVV10's value. RPBE, without dispersion, has the same sign as r²SCAN+rVV10."}, {"quantity": "segregation energy to the fourth atomic layer (between the dimer rows)", "definition": "As for the value before, at this site.", "eV": {"r²SCAN+rVV10": -0.32, "HSE06-D3(BJ)": -0.33, "rev-vdW-DF2": -0.3, "RPBE": -0.32}, "agreement": "The slab's 3 methods with dispersion agree on the sign, and span 0.03 eV, or 9% of r²SCAN+rVV10's value. RPBE, without dispersion, has the same sign as r²SCAN+rVV10."}, {"quantity": "segregation energy to the fourth atomic layer (under a dimer row)", "definition": "As for the value before, at this site.", "eV": {"r²SCAN+rVV10": -0.8, "HSE06-D3(BJ)": -0.65, "rev-vdW-DF2": -0.52, "RPBE": -0.56}, "agreement": "The slab's 3 methods with dispersion agree on the sign, and span 0.28 eV, or 35% of r²SCAN+rVV10's value. RPBE, without dispersion, has the same sign as r²SCAN+rVV10."}, {"quantity": "segregation energy to the sixth atomic layer", "definition": "As for the value before, at this site.", "eV": {"r²SCAN+rVV10": -0.06, "HSE06-D3(BJ)": -0.07, "rev-vdW-DF2": -0.05, "RPBE": -0.05}, "agreement": "The slab's 3 methods with dispersion agree on the sign, and span 0.02 eV. RPBE, without dispersion, has the same sign as r²SCAN+rVV10."}], "notes": ["HSE06-D3(BJ)'s values are less sure, since the program warned of the state “In in the top atomic layer”, the state “In in the second atomic layer”, the state “In in the third atomic layer (between the dimer rows)”, the state “In in the third atomic layer (under a dimer row)”, the state “In in the fourth atomic layer (between the dimer rows)”, the state “In in the sixth atomic layer” and the state “In in the ninth atomic layer” (dispersion reference change, gap may close).", "In HSE06-D3(BJ) the total moment of 3 of the states doesn't fit the number of electrons, since levels are partly filled over the k-points. A state with a gap may lie lower in that method."], "states": {"about": "All of these are r²SCAN+rVV10's, unless a key names another method. An atom's number is its place in the cell, and a bonded neighbour is any atom within about 1.3 times the sum of the covalent radii, which at a saddle can be a mere contact. Bader's charges are left out where their basins were doubtful, and on a slab with covalent bonds between like atoms, where their signs can mislead. Löwdin's are on another scale, and are too positive by the electrons that their orbitals miss, as their mean shows. Atoms' moments are Hirshfeld's. A slab's gap and edges are those of the whole thin slab at its k-points, surface states and underside included, so they aren't the material's own. Those points omit Γ, so they can overstate even the slab's gap, and serve only to compare states. The dipole is the whole cell's, and is positive where its positive end is on top.", "each": [{"state": "In in the top atomic layer", "formula": "InSi₁₁₁H₁₆", "forms_relaxed_by_dft": 2, "bonded_neighbours_Å": {"In6": "Si8 2.59, Si13 2.61, Si12 2.63"}, "loewdin_charges_e": {"In6": 0.25, "mean of all atoms": 0.04}, "moments_muB": {"cell": 1.0, "Si5": 0.46}, "gap_eV": {"r²SCAN+rVV10": 0.4, "HSE06-D3(BJ)": 0.67}, "band_edges_from_the_vacuum_eV": {"r²SCAN+rVV10": {"highest_filled": -5.04, "lowest_empty": -4.64}, "HSE06-D3(BJ)": {"highest_filled": -5.16, "lowest_empty": -4.49}}, "dipole_e_Å": -0.04, "positions_Å": "In6 6.34 6.32 24.54; Si8 8.13 8.16 24.93; Si12 6.85 4.08 23.26; Si13 4.11 6.86 23.29"}, {"state": "In in the second atomic layer", "formula": "InSi₁₁₁H₁₆", "forms_relaxed_by_dft": 5, "bonded_neighbours_Å": {"In12": "Si6 2.51, Si4 2.54, Si20 2.58, Si22 3.04"}, "loewdin_charges_e": {"In12": 0.13, "mean of all atoms": 0.04}, "moments_muB": {"cell": 1.0, "Si8": 0.49}, "gap_eV": {"r²SCAN+rVV10": 0.65, "HSE06-D3(BJ)": 0.94}, "band_edges_from_the_vacuum_eV": {"r²SCAN+rVV10": {"highest_filled": -5.23, "lowest_empty": -4.58}, "HSE06-D3(BJ)": {"highest_filled": -5.36, "lowest_empty": -4.42}}, "dipole_e_Å": -0.1, "positions_Å": "Si4 9.13 2.87 25.08; Si6 6.27 5.87 23.92; In12 6.98 3.46 23.86; Si20 5.41 2.57 22.02; Si22 7.98 5.64 21.99"}, {"state": "In in the third atomic layer (between the dimer rows)", "formula": "InSi₁₁₁H₁₆", "forms_relaxed_by_dft": 3, "bonded_neighbours_Å": {"In20": "Si9 2.54, Si12 2.54, Si27 2.61, Si26 2.61"}, "loewdin_charges_e": {"In20": 0.0, "mean of all atoms": 0.04}, "gap_eV": {"r²SCAN+rVV10": 0.0, "HSE06-D3(BJ)": 0.0}, "dipole_e_Å": -0.29, "positions_Å": "Si9 3.78 1.30 23.56; Si12 7.09 4.13 23.56; In20 5.44 2.72 22.25; Si26 6.82 1.29 20.56; Si27 4.05 4.14 20.56"}, {"state": "In in the third atomic layer (under a dimer row)", "formula": "InSi₁₁₁H₁₆", "forms_relaxed_by_dft": 2, "bonded_neighbours_Å": {"In22": "Si30 2.53, Si28 2.59, Si12 2.71, Si14 2.73, Si6 2.94, Si5 3.10, Si8 3.22"}, "loewdin_charges_e": {"In22": 0.1, "mean of all atoms": 0.04}, "moments_muB": {"cell": 1.0, "Si8": 0.38, "Si5": 0.12}, "gap_eV": {"r²SCAN+rVV10": 0.43, "HSE06-D3(BJ)": 0.68}, "band_edges_from_the_vacuum_eV": {"r²SCAN+rVV10": {"highest_filled": -5.0, "lowest_empty": -4.57}, "HSE06-D3(BJ)": {"highest_filled": -5.08, "lowest_empty": -4.4}}, "dipole_e_Å": -0.09, "positions_Å": "Si5 10.20 4.76 24.12; Si6 6.07 5.85 24.10; Si8 7.63 7.57 24.44; Si12 6.85 3.78 23.64; Si14 9.71 6.92 23.69; In22 8.09 5.52 21.99; Si28 9.52 4.01 20.45; Si30 6.75 6.92 20.37"}, {"state": "In in the fourth atomic layer (between the dimer rows)", "formula": "InSi₁₁₁H₁₆", "forms_relaxed_by_dft": 3, "bonded_neighbours_Å": {"In27": "Si35 2.53, Si38 2.54, Si21 2.58, Si20 2.58"}, "loewdin_charges_e": {"In27": -0.02, "mean of all atoms": 0.04}, "gap_eV": {"r²SCAN+rVV10": 0.0, "HSE06-D3(BJ)": 0.0}, "dipole_e_Å": -0.17, "positions_Å": "Si20 5.53 2.63 22.27; Si21 2.63 5.52 22.27; In27 4.05 4.05 20.70; Si35 2.65 2.65 19.12; Si38 5.46 5.46 19.13"}, {"state": "In in the fourth atomic layer (under a dimer row)", "formula": "InSi₁₁₁H₁₆", "forms_relaxed_by_dft": 4, "bonded_neighbours_Å": {"In30": "Si40 2.57, Si38 2.57, Si22 2.79, Si24 2.79"}, "loewdin_charges_e": {"In30": 0.15, "mean of all atoms": 0.04}, "moments_muB": {"cell": 1.0, "Si3": 0.56}, "gap_eV": {"r²SCAN+rVV10": 0.6, "HSE06-D3(BJ)": 0.88}, "band_edges_from_the_vacuum_eV": {"r²SCAN+rVV10": {"highest_filled": -5.06, "lowest_empty": -4.45}, "HSE06-D3(BJ)": {"highest_filled": -5.18, "lowest_empty": -4.3}}, "dipole_e_Å": -0.18, "positions_Å": "Si22 8.48 5.10 22.19; Si24 5.09 8.49 22.19; In30 6.80 6.80 20.76; Si38 5.34 5.34 19.23; Si40 8.26 8.26 19.23"}, {"state": "In in the sixth atomic layer", "formula": "InSi₁₁₁H₁₆", "forms_relaxed_by_dft": 3, "bonded_neighbours_Å": {"In44": "Si54 2.54, Si38 2.54, Si36 2.54, Si52 2.54"}, "loewdin_charges_e": {"In44": -0.02, "mean of all atoms": 0.04}, "moments_muB": {"cell": 0.98}, "gap_eV": {"r²SCAN+rVV10": 0.06, "HSE06-D3(BJ)": 0.17}, "band_edges_from_the_vacuum_eV": {"HSE06-D3(BJ)": {"highest_filled": -5.34, "lowest_empty": -5.16}}, "dipole_e_Å": -0.19, "positions_Å": "Si36 8.17 2.53 19.36; Si38 5.30 5.51 19.37; In44 6.77 4.06 17.90; Si52 5.34 2.62 16.36; Si54 8.24 5.52 16.44"}, {"state": "In in the ninth atomic layer", "formula": "InSi₁₁₁H₁₆", "forms_relaxed_by_dft": 3, "bonded_neighbours_Å": {"In70": "Si59 2.50, Si62 2.51, Si77 2.55, Si76 2.55"}, "loewdin_charges_e": {"In70": -0.04, "mean of all atoms": 0.04}, "gap_eV": {"r²SCAN+rVV10": 0.0, "HSE06-D3(BJ)": 0.0}, "dipole_e_Å": -0.19, "positions_Å": "Si59 3.98 3.97 15.23; Si62 6.89 6.89 15.29; In70 5.45 5.45 13.84; Si76 6.88 4.00 12.30; Si77 4.00 6.88 12.31"}]}, "notes_on_the_results": {"doubts": ["In the deep reference the dopant's carrier is spread out, while with the dopant in some shallower sites it's trapped on one other atom. Those values include that trapping, which a hybrid tends to favour.", "As DFT relaxed the state “In in the fourth atomic layer (under a dimer row)”, Si4–Si22, Si5–Si22 and Si7–Si24 formed.", "The slab is bonded otherwise in the state “In in the fourth atomic layer (under a dimer row)” than in “In in the ninth atomic layer” (Si4–Si22 and Si7–Si24 formed), so the energy between them includes that rebuilding."]}, "run_times": ["r²SCAN+rVV10 relaxation in our DFT code, with the learned potential PET-MAD choosing the steps, 25 runs (128 atoms): 403 to 2,798 s each on 16 vCPUs (AMD EPYC, Intel Xeon).", "r²SCAN+rVV10 single point in our DFT code, with a search for lower electronic states, 25 runs (128 atoms): 150 to 434 s each on 16 vCPUs (AMD EPYC, Intel Xeon, Intel Xeon 6975P-C).", "rev-vdW-DF2 single point in our DFT code, with a search for lower electronic states, 8 runs (128 atoms): 100 to 297 s each on 16 vCPUs (AMD EPYC, AMD EPYC 9755, Intel Xeon).", "RPBE single point in our DFT code, with a search for lower electronic states, 8 runs (128 atoms): 80 to 343 s each on 16 vCPUs (AMD EPYC, AMD EPYC 9755, Intel Xeon).", "HSE06-D3(BJ) single point in our DFT code, with a search for lower electronic states, 8 runs (128 atoms): 19 to 27 s each on one H100."]}